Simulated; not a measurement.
{"formula": "EuBiO2I", "space_group": "P2_1/m", "property": "relaxed structure and formation energy", "method": {"name": "r²SCAN", "program": "dft", "known_error": "On oxides and halides in our tests, it missed measured formation enthalpies by 0.07 eV per atom and volumes by 1% on average. Its competing phases and elements may have used any of our builds. Put on one zero, their energies agreed within 0.13 meV per atom in nine of ten, but about one magnetic run in fifty ended in another state."}, "notes": ["A learned potential took the relaxation's first steps, and DFT finished it. No distortion of lower symmetry was looked for, except any that an order of spins or orbitals brings, so the crystal may be unstable against one.", "The values with spin–orbit coupling rest on a further run, with no atom moved and the spins started along c. All the others leave it out. In our tests on four compounds of Pb, formation energies lay 0.12 eV per atom below measured enthalpies on average without the coupling, and 0.03 below with it.", "The hull is built from a list of measured and predicted phases of these elements, in the same method. Most of those were relaxed by a learned potential and then loosely by DFT, which in a few left the potential's cell as it was.", "Without spin–orbit coupling, which lowers free atoms of Tl, Pb, Bi and Po, the cohesive energy is too high.", "A label such as O1 counts that element's sites, in the structure's order.", "r²SCAN can make the volume of a compound of divalent Eu 5% too small.", "With spin–orbit coupling a gap in r²SCAN is usually too narrow, so it needn't be nearer the real one than the gap without.", "r²SCAN can choose the wrong magnetic order, or give one to a crystal that really has none."], "caution": "Some of these results are doubtful; see the notes after them.", "values": {"formation_energy_eV_per_atom": -1.967, "energy_above_hull_meV_per_atom": 47, "cohesive_energy_eV_per_atom": 4.25, "band_gap_eV": 0.25, "gap_is_direct": false, "least_direct_gap_eV": 0.27, "density_g_per_cm3": 7.04, "volume_Å3_per_atom": 24.52, "magnetic_order": "ferromagnetic", "kind_of_order_is_decided_in_this_method": false, "net_moment_μB_per_formula_unit": 7.0, "formation_energy_with_spin_orbit_eV_per_atom": -1.885, "band_gap_with_spin_orbit_eV": 0.0, "dimensions_of_bonding": 3, "is_polar": false, "nearest_neighbours_Å": {"Bi–O": 2.12, "Eu–O": 2.42, "Eu–I": 3.37}, "neighbours": {"Eu": "4 O (2 at 2.42, 1 at 2.46 and 1 at 2.60 Å) and 3 I (1 at 3.37 and 2 at 3.47 Å)", "Bi": "4 O (1 at 2.12, 1 at 2.22 and 2 at 2.31 Å), 2 Bi at 3.64 Å, 3 I (2 at 3.66 and 1 at 3.72 Å) and 2 Eu at 3.71 Å", "O1": "3 Bi (1 at 2.22 and 2 at 2.31 Å) and 1 Eu at 2.60 Å", "O2": "1 Bi at 2.12 Å and 3 Eu (2 at 2.42 and 1 at 2.46 Å)", "I": "3 Eu (1 at 3.37 and 2 at 3.47 Å) and 3 Bi (2 at 3.66 and 1 at 3.72 Å)"}, "shortest_distances_of_other_pairs_Å": {"Eu–Eu": 3.71}, "lowest_mixture_of_other_formulas": [{"formula": "EuBi2O4I", "space_group": "P4/mmm", "share_of_atoms": 0.533, "formation_energy_eV_per_atom": -1.881, "structure_is_from": "the Materials Project"}, {"formula": "Eu2O2I", "space_group": "I4/mmm", "share_of_atoms": 0.333, "formation_energy_eV_per_atom": -2.891, "structure_is_from": "our own calculations"}, {"formula": "BiI3", "space_group": "R-3", "share_of_atoms": 0.089, "formation_energy_eV_per_atom": -0.535, "structure_is_from": "the Materials Project"}, {"formula": "Bi", "share_of_atoms": 0.044}], "energy_above_that_mixture_meV_per_atom": 47}, "structure": {"cell": {"a": 7.508, "b": 4.252, "c": 7.921, "beta": 104.16}, "sites": [["Eu", "2e", 0.1636, 0.25, 0.4193], ["Bi", "2e", 0.1485, 0.25, 0.9076], ["O", "2e", 0.9745, 0.25, 0.0977], ["O", "2e", 0.9908, 0.25, 0.6463], ["I", "2e", 0.5564, 0.25, 0.2848]], "relaxed_in": "r²SCAN", "before_relaxation": {"source": "a calculated one from the Open Quantum Materials Database", "space_group": "P2_1/m", "cell": {"a": 7.234, "b": 4.233, "c": 7.884, "beta": 104.63}, "sites": [["Eu", "2e", 0.1542, 0.25, 0.4143], ["Bi", "2e", 0.157, 0.25, 0.9063], ["O", "2e", 0.9746, 0.25, 0.0995], ["O", "2e", 0.9922, 0.25, 0.6415], ["I", "2e", 0.5561, 0.25, 0.2868]]}}, "notes_on_the_results": {"notes": ["Through its 4 O and 3 I, Eu shares a face with 1 Bi, edges with 6 Eu and 3 Bi, and corners with 6 Bi. Through its 4 O and 3 I, Bi shares a face with 1 Eu, edges with 3 Eu and 6 Bi, and corners with 6 Eu.", "The formation energy is relative to distorted bcc Eu (antiferromagnetic in r²SCAN), rhombohedral Bi, O₂ molecules and solid I₂.", "Another structure of this formula, one built by analogy with a form of SrBiO₂I, in space group Cmcm, lies 22 meV per atom below the crystal. That structure has a formation energy of −1.989 eV per atom and 22.7 Å³ per atom, and is listed with 10 atoms in its primitive cell. On its own mesh of k-points, that structure's gap is zero in r²SCAN (a full calculation may find another magnetic order, and a gap that differs by about 1 eV).", "Going by its formulas, the lowest mixture of competing phases holds more trivalent Eu than the crystal does. r²SCAN binds that ion too weakly, and so puts the crystal too low against that mixture.", "The magnetic order is undecided, since the lowest states are too close to rank with confidence.", "The band gap runs from the top of the valence bands at the zone-boundary point k = (0, 0.5, 0) in the majority spin to the bottom of the conduction bands at a point near k = (0.12, 0.37, 0.2) in the other. At their nearest, the two edges' k-points lie 0.29 Å⁻¹ apart. The least direct gap within one spin lies at a point near k = (0.11, 0.37, 0.17). r²SCAN puts europium's filled 4f states too high, so the real gap may be much wider than r²SCAN's. Here k is in the reciprocal axes of the conventional cell.", "With spin–orbit coupling any gap is at most 0.04 eV."]}, "run_times": {"relaxation_and_ground_state": ["The learned potential PET-OMat, first guess at the structure, which DFT may not use (10 atoms): 8 s on 4 vCPUs (AMD EPYC).", "r²SCAN single point, 10 runs (spin-polarised): from 10 s (10 atoms, 36 k-points) to 35 s (10 atoms, 50 k-points, light settings) on 4 vCPUs (Intel Xeon), summing to 3.6 min.", "r²SCAN single point, 11 runs (spin-polarised): from 10 s (10 atoms, 256 k-points) to 2.2 min (40 atoms, 64 k-points) on 16 vCPUs, summing to 5.8 min.", "r²SCAN relaxation (10 atoms, 72 k-points, spin-polarised, 6 steps): 9 s on 16 vCPUs (AMD EPYC).", "r²SCAN single point with band energies, 3 runs (10 atoms, 256 k-points, spin-polarised): from 15 s (bands at 165 k-points) to 41 s (bands at 41 k-points) on 16 vCPUs, summing to 73 s.", "r²SCAN single point with band energies (10 atoms, 50 k-points, bands at 20 k-points, spin-polarised): 34 s on 4 vCPUs (Intel Xeon).", "r²SCAN+SOC single point with band energies, 2 runs (10 atoms, 50 k-points): 13 s (bands at 20 k-points) and 25 s (with a search for the band edges over many further k-points) on 16 vCPUs.", "Together these used 2.4 vCPU-hours."]}}